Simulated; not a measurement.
{"formula": "EuIrTlH6", "space_group": "F-43m", "property": "magnetic ground state among collinear orders", "method": {"name": "r²SCAN", "program": "dft", "known_error": "On compounds whose moments are Eu's in our tests, it told rightly whether a magnet has a net moment or is an antiferromagnet in 40 of 65, gave a net moment to 25 of the 51 antiferromagnets, and gave moments to all 6 that have no magnetic order. Its competing phases and elements may have used any of our builds. Put on one zero, their energies agreed within 0.13 meV per atom in nine of ten, but about one magnetic run in fifty ended in another state."}, "notes": ["The moments are spins alone, and a site's is that within a sphere whose radius is about 0.4 of its atom's shortest bond.", "The values with spin–orbit coupling rest on a further run, with no atom moved and the spins started along c. All the others leave it out.", "r²SCAN can make the volume of a compound of divalent Eu 5% too small.", "r²SCAN puts europium's filled 4f states too high, so the real gap may be much wider than r²SCAN's.", "With spin–orbit coupling a gap in r²SCAN is usually too narrow, so it needn't be nearer the real one than the gap without."], "caution": "Some of these results are doubtful; see the notes after them.", "structure": {"cell": {"a": 7.749}, "sites": [["Eu", "4a", 0, 0, 0], ["Ir", "4c", 0.25, 0.25, 0.25], ["Tl", "4b", 0.5, 0.5, 0.5], ["H", "24g", 0.0335, 0.25, 0.25]], "relaxed_in": "r²SCAN", "starting_structure": "a calculated one, made by putting other elements into a structure from the Materials Project or the Crystallography Open Database and relaxing it with the learned potential PET-OMat"}, "values": {"magnetic_order": "ferromagnetic", "kind_of_order_is_decided_in_this_method": true, "net_moment_μB_per_formula_unit": 7.0, "magnetisation_T": 0.7, "site_moments_μB": {"Eu": 6.83}, "with_spin_orbit": {"sizes_of_spin_moments_μB": {"Eu": 6.8}, "net_spin_moment_μB_per_formula_unit": 6.98}, "without_it_on_the_same_k_points": {"sizes_of_spin_moments_μB": {"Eu": 6.83}, "net_spin_moment_μB_per_formula_unit": 7.0}, "list_of_orders": [{"order": "parallel spins", "energy_meV_per_magnetic_atom": 0}, {"order": "spins opposed in half of the Eu–Eu pairs at 5.48 Å", "energy_meV_per_magnetic_atom": 1.7}, {"order": "spins opposed in 2/3 of the Eu–Eu pairs at 5.48 Å", "energy_meV_per_magnetic_atom": 2.3}]}, "ground_state": {"method": "r²SCAN", "program": "dft", "energy_above_hull_meV_per_atom": 26}, "notes_on_the_results": {"notes": ["By their coarse meshes of k-points, the list's energies can be several meV off.", "This is the lowest state found from three collinear starts. The list's distances and energies, per Eu, are from rougher runs with fewer k-points, on the structure relaxed from parallel spins. With the full k-points, and relaxed only where that promised a gain, the best other state lies 1.7 meV per Eu higher."]}}